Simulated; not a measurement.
{"formula": "AgAu4Zn5", "space_group": "P4/mmm", "property": "relaxed structure and formation energy", "method": {"name": "r²SCAN", "program": "dft", "known_error": "On alloys and other crystals with few anions or none in our tests, it missed measured formation enthalpies by 0.05 eV per atom and volumes by 1.5% on average. Its competing phases and elements may have used any of our builds. Put on one zero, their energies agreed within 0.13 meV per atom in nine of ten, but about one magnetic run in fifty ended in another state."}, "notes": ["A learned potential took the relaxation's first steps, and DFT finished it. No distortion of lower symmetry was looked for, except any that an order of spins or orbitals brings, so the crystal may be unstable against one.", "The values with spin–orbit coupling rest on a further run, with no atom moved. All the others leave it out.", "The hull is built from a list of measured and predicted phases of these elements, in the same method. Most of those were relaxed by a learned potential and then loosely by DFT, which in a few left the potential's cell as it was.", "In our tests the cohesive energies of 22 transition metals missed by 0.4 eV per atom on average, and a compound carries its elements' errors in proportion.", "The states at the Fermi level are averaged over about 0.1 eV.", "A label such as Au1 counts that element's sites, in the structure's order.", "The formation energy is relative to fcc Ag, fcc Au and hcp Zn.", "Our list of phases has no other structure of this formula, so none was compared."], "values": {"formation_energy_eV_per_atom": -0.185, "energy_above_hull_meV_per_atom": 18, "cohesive_energy_eV_per_atom": 2.58, "band_gap_eV": 0.0, "states_at_fermi_level_per_eV_per_atom": 0.23, "unenhanced_sommerfeld_coefficient_mJ_per_K2_per_mol_of_atoms": 0.53, "density_g_per_cm3": 13.03, "volume_Å3_per_atom": 15.58, "magnetic_order": "none", "formation_energy_with_spin_orbit_eV_per_atom": -0.191, "band_gap_with_spin_orbit_eV": 0.0, "states_at_fermi_level_with_spin_orbit_per_eV_per_atom": 0.23, "dimensions_of_bonding": 3, "is_polar": false, "nearest_neighbours_Å": {"Au–Zn": 2.71, "Ag–Zn": 2.74}, "neighbours": {"Ag": "8 Zn at 2.74 Å, 2 Au at 3.07 Å and 4 Ag at 3.18 Å", "Au1": "8 Zn (4 at 2.71 and 4 at 2.73 Å), 1 Ag at 3.07 Å and 5 Au (1 at 3.10 and 4 at 3.18 Å)", "Au2": "8 Zn at 2.73 Å and 6 Au (1 at 3.09, 1 at 3.10 and 4 at 3.18 Å)", "Zn1": "8 Au at 2.73 Å and 6 Zn (2 at 3.09 and 4 at 3.18 Å)", "Zn2": "4 Au at 2.71 Å, 4 Ag at 2.74 Å and 6 Zn (1 at 3.06, 1 at 3.12 and 4 at 3.18 Å)", "Zn3": "8 Au at 2.73 Å and 6 Zn (1 at 3.06, 1 at 3.09 and 4 at 3.18 Å)"}, "lowest_mixture_of_other_formulas": [{"formula": "AuZn", "space_group": "P2_13", "share_of_atoms": 0.5, "formation_energy_eV_per_atom": -0.232, "structure_is_by_analogy": true}, {"formula": "AgAuZn", "space_group": "P6_3/mmc", "share_of_atoms": 0.3, "formation_energy_eV_per_atom": -0.169, "structure_is_by_analogy": true}, {"formula": "AuZn3", "space_group": "Pm-3n", "share_of_atoms": 0.2, "formation_energy_eV_per_atom": -0.18, "structure_is_from": "the Materials Project"}], "energy_above_that_mixture_meV_per_atom": 18}, "structure": {"cell": {"a": 3.179, "c": 15.418}, "sites": [["Ag", "1a", 0, 0, 0], ["Au", "2g", 0, 0, 0.1989], ["Au", "2g", 0, 0, 0.3998], ["Zn", "1d", 0.5, 0.5, 0.5], ["Zn", "2h", 0.5, 0.5, 0.1012], ["Zn", "2h", 0.5, 0.5, 0.2996]], "relaxed_in": "r²SCAN", "before_relaxation": {"source": "a calculated one from the Alexandria database", "space_group": "P4/mmm", "cell": {"a": 3.237, "c": 15.461}, "sites": [["Ag", "1a", 0, 0, 0], ["Au", "2g", 0, 0, 0.199], ["Au", "2g", 0, 0, 0.3998], ["Zn", "1d", 0.5, 0.5, 0.5], ["Zn", "2h", 0.5, 0.5, 0.1011], ["Zn", "2h", 0.5, 0.5, 0.2994]]}}, "notes_on_the_results": {"notes": ["The AuZn in the mixture lies 10 meV per atom below a measured form, which is in space group Pm-3m (COD 1510322).", "The relaxed crystal is itself among the listed phases, one from Alexandria.", "No lower state came from starting with parallel spins."]}, "run_times": {"relaxation_and_ground_state": ["The learned potential PET-MAD, first guess at the structure, which DFT may not use (10 atoms): 13 s on 4 vCPUs (AMD EPYC).", "r²SCAN single point, 5 runs (10 atoms): from 8 s (50 k-points, spin-polarised) to 17 s (256 k-points, spin-polarised, light settings) on 4 vCPUs (AMD EPYC), summing to 63 s.", "r²SCAN relaxation (10 atoms, 256 k-points, 6 steps): 21 s on 4 vCPUs (AMD EPYC).", "r²SCAN single point with band energies (10 atoms, 288 k-points, bands at 162 k-points): 11 s on 16 vCPUs (AMD EPYC).", "r²SCAN single point with density of states (10 atoms, 162 k-points, 1,296-point k-mesh for the density of states): 16 s on 4 vCPUs (AMD EPYC).", "r²SCAN+SOC single point with density of states (10 atoms, 162 k-points, 1,296-point k-mesh for the density of states): 30 s on 16 vCPUs (AMD EPYC).", "Together these used 18 vCPU-minutes."]}}